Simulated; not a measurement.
{"formula": "Cu3Al", "space_group": "Fm-3m", "property": "vacancy", "of": {"defect": "Al vacancy", "charge": 0}, "method": {"name": "r²SCAN supercell, relaxed in a fixed cell", "program": "dft", "known_error": "In 25 pure metals the vacancy's energy was 0.3 eV from the measured one on average and up to 1.1 eV off; no alloy or metallic compound was checked, and of magnetic compounds only two oxides, whose O vacancies were 0.3 and 0.9 eV too high."}, "notes": ["It is in a supercell of 64 atoms that repeats every 10.0 Å.", "In the compound the chemical potential of Al is at most its element's, and wherever it is lower, the vacancy costs less by as much.", "The remaining notes are on the crystal's structure and ground state.", "A real form can lie above another if it is made at high pressure or temperature. DFT can also misrank two forms, as r²SCAN puts rutile above anatase, and hcp Co above bcc."], "structure": {"cell": {"a": 5.782}, "sites": [["Cu", "4a", 0, 0, 0], ["Cu", "8c", 0.25, 0.25, 0.25], ["Al", "4b", 0.5, 0.5, 0.5]], "relaxed_in": "r²SCAN", "starting_structure": "a calculated one from the Materials Project"}, "values": {"formation_energy_with_its_atom_put_in_its_element_eV": 1.23, "the_same_with_no_atom_moved_eV": 2.09, "element_as": "fcc Al (space group Fm-3m)", "change_of_net_moment_muB": 0.0}, "ground_state": {"method": "r²SCAN", "program": "dft", "energy_above_hull_meV_per_atom": 17, "magnetic_order": "none"}, "notes_on_the_results": {"notes": ["Relaxing moves the nearest atoms: 14 Cu by between 0.86 Å inwards and 0.16 Å outwards. The distances that shorten by 0.4 Å or more, to under 3.6 Å, are 6 Cu–Cu from 4.09 to 2.69 Å.", "A learned potential (PET-OMat) gave DFT its first guess. It also pushed the atoms around this vacancy to look for other minima, and the lowest that it reached in that way led DFT to the form that counts. Such a search can miss a still lower one. Also relaxed: the same site from its first guess, 0.41 eV higher (its largest move is Cu's 0.23 Å). That comparison is only on the relaxation's coarser k-points.", "The remaining notes are on the crystal's structure and ground state.", "The crystal lies 17 meV per atom above another structure of this formula, one from the Materials Project in space group Pmmn."]}, "run_times": {"this_property": ["The learned potential PET-OMat, relaxations of a supercell with a vacancy (63 atoms, 1 defect position): 44 s on 16 vCPUs (AMD EPYC).", "r²SCAN relaxation in a fixed cell, 3 runs (3×3×3 k-mesh): from 15 s (63 atoms, 2 steps) to 38 s (64 atoms, 5 steps) on 16 vCPUs (AMD EPYC), summing to 88 s.", "r²SCAN single point, 5 runs (63 atoms): from 26 s (3×3×3 k-mesh, spin-polarised) to 73 s (6×6×6 k-mesh) on 16 vCPUs (AMD EPYC), summing to 3.8 min.", "r²SCAN single point, 3 runs: from 9 s (4 atoms, 3,456 k-points) to 56 s (63 atoms, 3×3×3 k-mesh) on 4 vCPUs, summing to 74 s.", "Together these used 1.7 vCPU-hours.", "Its runs, timed or not, include those on the perfect crystal, but not any shared ones behind its element's energy."]}}